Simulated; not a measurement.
{"material": "amorphous SiO₂/largely crystalline HfO₂ with an oxide layer of 50% Li and 50% Lu", "family": "dipole layers between amorphous silica and largely crystalline hafnia", "design": {"dopant": "Li", "codopant": "Lu", "share": 50}, "added_cations_1e14_per_cm2": {"Li": 3.63, "Lu": 3.63}, "method": "Learned potentials made this structure. NEP89 quenched the two films, and PET-MAD relaxed them, and then, with every mass set to 25 u, melted the middle of the stack at 5000 K, held it at 3200 K for 4.5 ps, cooled it to 1400 K in 9 ps and then to 100 K, and relaxed it. r²SCAN at 500 eV (PAW, Γ point, dipole correction) then relaxed it for up to 12 steps, towards 0.12 eV/Å. Atoms tagged 0 stayed where the potentials put them, and those tagged 2 moved as one body. The undoped stacks' and crystalline oxides' values were calculated beforehand in the DFT code, with the same PAW files. A threshold shift is the vacuum step of a blank, which is the same stack with a layer of HfO₂, less this stack's.", "check_against_measurements": "This method missed its check: for six elements, differences between mean shifts were 0.32 V off, where 0.25 was allowed and predicting no change gives 0.44. That supports a large change's direction, and not its size. The other quantities are unchecked. No measured shift was compared for Li. No measured shift was compared for Lu.", "limits": "There is no silicon channel, gate metal or fixed charge, and the layer was put at the interface by hand. The potentials have no explicit long-range electrostatics. PET-MAD's energies favour large dipoles more than r²SCAN's do, so it probably exaggerates differences between layers. The slab's free faces can set its gap. The melt's height is fixed by an assumed volume for each oxide, which the added thickness mostly repeats.", "note": "This is one small glass. Its step scatters from glass to glass by 0.6 to 1.2 V, depending on the layer, so only the mean of many is a prediction. A state's shares are as the DFT code divides it among the atoms, and another division would give other shares.", "zero_of_the_shifts": "The blank only adds HfO₂ to HfO₂, which should shift nothing, yet its vacuum step lies 0.26 ± 0.05 V from that of the stack with no layer, for an unknown cause. So the zero of these shifts is unsure by about that much, and those from the blank were mostly more negative than the measured ones.", "threshold_shift_of_all_cells_V": {"mean": -0.632, "standard_error": 0.084, "cells": 128, "mean_from_the_stack_with_no_layer": -0.367}, "r2SCAN": {"vacuum_step_hafnia_less_silica_eV": 0.297, "slab_gap_eV": 3.725, "highest_filled_state_shares": {"O": 0.92, "Si": 0.01, "Hf": 0.03, "Lu": 0.04, "Li": 0.01}, "lowest_empty_state_shares": {"O": 0.67, "Si": 0.27, "Hf": 0.0, "Lu": 0.01, "Li": 0.05}, "threshold_shift_V": -1.881, "largest_force_left_eV_per_angstrom": 0.104, "dopants": {"Li": {"effective_coordination_number": 3.35, "oxygen_bond_angstrom": 2.05, "share_of_its_oxygens_on_Si": 0.79, "share_of_its_oxygens_on_Hf": 0.21}, "Lu": {"effective_coordination_number": 4.94, "oxygen_bond_angstrom": 2.192, "share_of_its_oxygens_on_Si": 0.61, "share_of_its_oxygens_on_Hf": 0.61}}, "Si_O_Si_bridges": 43, "oxygens_on_one_Si": 11, "O_O_bonds": 0}, "structure_from_the_learned_potentials": {"cell_angstrom": [10.5, 10.5, 28.0], "elements": "O O Si O O O O Si O O O Si O O O Si O Si Si O O O O O O O Si O Si Si O O O Si O O Si O Si O Si O O O O Si O O Si O Si O O O O Si O O Si O O Si Si O O Si Si O Si Si O O O Hf O Hf O Hf Hf Hf Hf Hf O O O O O Hf O O O O O O O Hf O Hf O Hf O Hf O O Hf O Hf O Hf O O O Hf O O O O Hf O O O O O Hf O Hf Hf O O O Hf O Hf O O O O Hf O Hf O O O O Lu O Li O Lu O Lu O Li O Li Lu O O Li O", "tags": "0111011001111001111101001101100101010000011001100000110001111011000011011112221212222212111212112221222111221211112221221212112112111111222221211111111111111111", "positions_angstrom": [[8.967, 6.445, 8.238], [1.898, 6.988, 16.922], [1.831, 2.729, 11.74], [5.0, 6.745, 9.808], [9.405, 0.626, 8.124], [9.063, 7.163, 17.32], [9.401, 4.511, 10.346], [9.169, 3.607, 6.369], [5.308, 5.463, 5.411], [9.638, 1.75, 10.133], [0.369, 3.25, 15.324], [3.139, 9.29, 14.1], [5.623, 9.242, 10.216], [7.286, 8.563, 8.002], [1.901, 3.538, 7.651], [0.294, 9.552, 13.442], [7.231, 0.611, 9.127], [2.064, 4.38, 8.994], [8.815, 0.333, 9.613], [2.714, 9.704, 9.843], [4.008, 9.13, 7.491], [3.704, 4.615, 9.13], [6.119, 5.39, 7.843], [0.86, 5.498, 8.912], [2.287, 1.194, 11.5], [3.479, 0.268, 14.661], [3.455, 10.267, 8.486], [7.398, 0.87, 13.721], [2.284, 10.052, 11.379], [6.698, 5.622, 6.291], [3.082, 10.198, 5.329], [8.312, 0.06, 11.302], [2.336, 0.606, 7.663], [8.751, 7.387, 14.386], [7.866, 4.524, 5.944], [0.282, 3.029, 12.113], [9.377, 0.523, 6.497], [7.292, 7.122, 5.936], [1.704, 3.716, 6.049], [3.676, 7.601, 5.195], [1.979, 0.696, 6.068], [0.784, 9.601, 11.845], [5.753, 7.598, 12.263], [3.804, 6.419, 7.375], [4.608, 0.813, 9.009], [3.68, 4.304, 14.008], [5.97, 1.201, 11.332], [8.884, 2.026, 6.045], [8.414, 7.812, 8.913], [9.402, 3.874, 7.954], [4.685, 5.792, 8.566], [0.396, 0.261, 5.92], [2.023, 3.39, 10.267], [7.851, 6.243, 13.683], [2.661, 4.949, 5.486], [9.754, 5.168, 8.859], [0.123, 4.007, 5.687], [8.172, 2.694, 12.049], [7.431, 1.162, 12.171], [3.315, 9.39, 12.443], [7.548, 7.379, 10.271], [7.172, 8.71, 6.368], [9.467, 3.023, 11.083], [2.642, 5.512, 14.106], [8.358, 9.813, 5.999], [4.127, 9.036, 5.874], [3.829, 6.07, 5.792], [2.122, 2.226, 5.492], [5.974, 7.716, 10.714], [5.911, 0.293, 9.959], [5.762, 9.239, 5.702], [9.286, 9.062, 9.533], [5.585, 7.097, 16.917], [7.268, 3.169, 17.279], [7.332, 1.627, 18.738], [3.828, 9.33, 21.27], [0.327, 5.449, 22.75], [2.075, 1.493, 22.373], [3.855, 8.338, 17.246], [7.324, 4.086, 21.28], [5.556, 5.769, 18.637], [2.076, 6.746, 22.378], [9.066, 5.496, 20.798], [7.328, 7.894, 22.805], [9.064, 0.245, 20.787], [0.326, 7.892, 22.8], [3.807, 1.618, 18.842], [0.326, 4.083, 21.275], [9.141, 9.614, 17.128], [7.546, 8.122, 15.257], [7.311, 9.606, 19.058], [5.579, 8.216, 20.989], [3.79, 4.361, 19.102], [2.075, 5.495, 20.794], [9.114, 1.802, 16.928], [0.289, 8.288, 17.518], [7.324, 2.641, 22.802], [7.326, 9.332, 21.27], [9.072, 2.97, 20.986], [9.017, 5.739, 18.74], [9.075, 8.216, 20.986], [0.325, 9.331, 21.271], [7.32, 0.199, 22.744], [4.038, 8.238, 14.948], [7.338, 8.306, 17.356], [0.341, 9.561, 19.129], [9.072, 1.495, 22.372], [5.574, 2.969, 20.988], [2.096, 0.423, 18.641], [5.577, 5.498, 20.796], [1.979, 4.385, 17.19], [5.541, 9.657, 17.057], [0.263, 3.079, 17.489], [3.848, 9.572, 19.044], [3.827, 0.196, 22.743], [2.078, 2.966, 20.983], [0.326, 2.639, 22.795], [9.043, 0.465, 18.613], [5.573, 0.246, 20.784], [3.826, 7.89, 22.8], [7.288, 4.385, 19.104], [2.076, 8.216, 20.986], [7.224, 6.904, 18.891], [5.578, 6.745, 22.383], [1.541, 8.886, 14.262], [3.87, 3.105, 17.404], [5.574, 1.492, 22.373], [2.063, 1.81, 17.004], [5.529, 4.373, 17.184], [0.318, 0.198, 22.743], [5.578, 0.493, 18.615], [9.429, 8.63, 13.388], [2.057, 5.751, 18.7], [0.316, 1.565, 18.853], [0.363, 6.881, 18.992], [0.348, 4.34, 19.169], [7.323, 5.449, 22.76], [9.075, 6.746, 22.382], [3.823, 2.638, 22.802], [3.826, 4.082, 21.277], [2.073, 0.243, 20.79], [5.164, 4.866, 13.77], [3.826, 5.448, 22.752], [3.786, 6.911, 18.723], [9.006, 1.955, 14.795], [3.585, 3.248, 15.268], [3.968, 2.546, 9.749], [10.109, 6.852, 15.051], [5.789, 6.95, 14.239], [7.526, 3.298, 15.315], [1.988, 1.763, 14.895], [2.859, 3.235, 12.882], [8.841, 8.728, 11.523], [9.121, 4.355, 17.292], [7.093, 4.406, 13.895], [1.105, 5.492, 15.428], [2.063, 9.525, 17.157], [5.509, 1.85, 16.982], [5.331, 0.578, 15.46], [0.17, 0.562, 14.052]]}, "structure_after_r2SCAN": {"cell_angstrom": [10.5, 10.5, 28.0], "elements": "O O Si O O O O Si O O O Si O O O Si O Si Si O O O O O O O Si O Si Si O O O Si O O Si O Si O Si O O O O Si O O Si O Si O O O O Si O O Si O O Si Si O O Si Si O Si Si O O O Hf O Hf O Hf Hf Hf Hf Hf O O O O O Hf O O O O O O O Hf O Hf O Hf O Hf O O Hf O Hf O Hf O O O Hf O O O O Hf O O O O O Hf O Hf Hf O O O Hf O Hf O O O O Hf O Hf O O O O Lu O Li O Lu O Lu O Li O Li Lu O O Li O", "tags": "0111011001111001111101001101100101010000011001100000110001111011000011011112221212222212111212112221222111221211112221221212112112111111222221211111111111111111", "positions_angstrom": [[8.967, 6.445, 8.238], [1.798, 6.852, 16.717], [1.798, 2.656, 11.639], [4.999, 6.77, 9.782], [9.405, 0.626, 8.124], [8.807, 7.028, 17.165], [9.373, 4.49, 10.337], [9.169, 3.607, 6.369], [5.308, 5.463, 5.411], [9.613, 1.723, 10.139], [0.207, 3.155, 15.113], [3.023, 9.186, 13.957], [5.634, 9.25, 10.228], [7.286, 8.563, 8.002], [1.901, 3.538, 7.651], [0.186, 9.451, 13.287], [7.218, 0.604, 9.058], [2.067, 4.365, 8.992], [8.79, 0.319, 9.594], [2.676, 9.652, 9.774], [4.008, 9.13, 7.491], [3.698, 4.636, 9.165], [6.119, 5.39, 7.843], [0.86, 5.498, 8.912], [2.181, 1.098, 11.48], [3.345, 0.168, 14.504], [3.455, 10.267, 8.486], [7.243, 0.772, 13.627], [2.193, 9.965, 11.291], [6.698, 5.622, 6.291], [3.082, 10.198, 5.329], [8.224, 0.039, 11.245], [2.336, 0.606, 7.663], [8.664, 7.352, 14.32], [7.866, 4.524, 5.944], [0.28, 3.021, 12.073], [9.377, 0.523, 6.497], [7.292, 7.122, 5.936], [1.704, 3.716, 6.049], [3.676, 7.601, 5.195], [1.979, 0.696, 6.068], [0.683, 9.502, 11.696], [5.754, 7.563, 12.253], [3.804, 6.419, 7.375], [4.608, 0.813, 9.009], [3.573, 4.224, 13.851], [5.934, 1.28, 11.229], [8.884, 2.026, 6.045], [8.414, 7.812, 8.913], [9.402, 3.874, 7.954], [4.685, 5.792, 8.566], [0.396, 0.261, 5.92], [1.981, 3.28, 10.164], [7.855, 6.12, 13.668], [2.661, 4.949, 5.486], [9.754, 5.168, 8.859], [0.123, 4.007, 5.687], [8.157, 2.655, 12.049], [7.355, 1.145, 12.112], [3.231, 9.263, 12.31], [7.541, 7.38, 10.262], [7.172, 8.71, 6.368], [9.45, 3.002, 11.076], [2.466, 5.378, 13.927], [8.358, 9.813, 5.999], [4.127, 9.036, 5.874], [3.829, 6.07, 5.792], [2.122, 2.226, 5.492], [5.964, 7.716, 10.712], [5.911, 0.288, 9.91], [5.762, 9.239, 5.702], [9.276, 9.067, 9.514], [5.421, 6.944, 16.68], [7.07, 3.023, 17.088], [7.147, 1.471, 18.522], [3.629, 9.169, 21.053], [0.128, 5.288, 22.533], [1.876, 1.333, 22.157], [3.641, 8.19, 17.069], [7.125, 3.925, 21.063], [5.369, 5.618, 18.437], [1.878, 6.585, 22.161], [8.867, 5.336, 20.582], [7.129, 7.733, 22.588], [8.865, 0.085, 20.57], [0.127, 7.731, 22.584], [3.607, 1.466, 18.634], [0.127, 3.922, 21.059], [8.947, 9.477, 16.916], [7.412, 8.094, 15.097], [7.123, 9.467, 18.865], [5.38, 8.055, 20.772], [3.595, 4.208, 18.89], [1.876, 5.334, 20.578], [8.953, 1.673, 16.747], [0.082, 8.113, 17.226], [7.125, 2.48, 22.586], [7.127, 9.171, 21.054], [8.874, 2.809, 20.77], [8.815, 5.593, 18.537], [8.876, 8.055, 20.769], [0.126, 9.17, 21.055], [7.122, 0.038, 22.528], [3.9, 8.12, 14.789], [7.13, 8.186, 17.212], [0.143, 9.402, 18.887], [8.873, 1.335, 22.156], [5.375, 2.809, 20.772], [1.889, 0.258, 18.435], [5.378, 5.337, 20.58], [1.788, 4.256, 16.982], [5.35, 9.519, 16.867], [0.083, 2.947, 17.323], [3.641, 9.42, 18.832], [3.628, 0.035, 22.526], [1.879, 2.806, 20.767], [0.127, 2.478, 22.579], [8.873, 0.309, 18.41], [5.374, 0.086, 20.568], [3.628, 7.73, 22.584], [7.099, 4.233, 18.881], [1.877, 8.056, 20.769], [6.998, 6.765, 18.732], [5.379, 6.584, 22.166], [1.429, 8.784, 14.095], [3.691, 2.962, 17.217], [5.375, 1.331, 22.156], [1.861, 1.673, 16.813], [5.336, 4.23, 16.977], [0.119, 0.038, 22.526], [5.382, 0.354, 18.415], [9.327, 8.524, 13.242], [1.888, 5.614, 18.5], [0.132, 1.427, 18.671], [0.18, 6.72, 18.707], [0.164, 4.194, 18.965], [7.124, 5.288, 22.544], [8.876, 6.586, 22.165], [3.624, 2.478, 22.586], [3.627, 3.922, 21.06], [1.874, 0.083, 20.574], [5.051, 4.814, 13.661], [3.627, 5.288, 22.535], [3.624, 6.765, 18.537], [8.879, 1.886, 14.643], [3.413, 3.146, 15.081], [4.185, 2.596, 10.069], [10.051, 6.99, 15.084], [5.698, 6.864, 14.245], [7.354, 3.183, 15.135], [1.831, 1.648, 14.735], [2.95, 3.2, 12.62], [8.67, 8.686, 11.467], [8.957, 4.234, 17.076], [6.998, 4.353, 13.763], [0.937, 5.37, 15.263], [1.874, 9.383, 16.932], [5.323, 1.714, 16.785], [5.209, 0.431, 15.293], [0.031, 0.456, 13.881]]}, "run_times": ["melt and quench of 2 cells with the learned potential PET-MAD, 64 runs (160 atoms): 1,886 to 5,383 s each on 4 vCPUs (AMD EPYC, Intel Xeon).", "r²SCAN relaxation, 128 runs (160 atoms): 102 to 1,441 s each on 16 vCPUs (AMD EPYC, Intel Xeon).", "HSE06 single point, 4 runs (160 atoms): 375 to 519 s each on 16 vCPUs (AMD EPYC)."]}